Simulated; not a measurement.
{"formula": "ScCo2NiB", "space_group": "P4/mmm", "property": "orbital make-up of the electronic states", "method": {"name": "r²SCAN, with Löwdin's projections of the states", "program": "our DFT code", "known_error": "In our tests on 61 crystals, our DFT code and VASP agreed within 0.05 eV on a centre and 1 point on a share nine times in ten, but another choice of orbitals often changes a share by 10 to 60% of itself, and typically moves a centre by 0.1 eV, or by 0.3 for an early metal's d and 0.7 for a metal's p."}, "notes": ["Our DFT code projects the states on free atoms' orbitals, made orthogonal by Löwdin's method, and our own script averages over energy, so counts and shares are approximate.", "A shell's centre is the mean energy of the middle 80% of its filled states, over all its element's atoms, and its marks are the means around their 10% and 90% points. Its count includes its share of the bonds, so a formally empty shell has one too.", "Energies are from the Fermi level, and states are counted down to −12 eV, or −17 for Sc 3d and B 2p. A shell may have gaps between its marks, so its centre is a mean and needn't be a level. Weight in a distant band can pull a mark far out, and the centre too.", "Densities of states are of both spins, and are converged to about 5%, except beside narrow peaks and in dips. Those at the Fermi level are averaged over about 0.1 eV, so beside a steep edge they take in its tail.", "The rest of the states lies in shells that aren't named, such as most elements' outer s, or in no orbital, as between the atoms. Most metals' empty p shells aren't projected on, so their neighbours' counts and shares take in part of that weight.", "The d shell of Sc is wide enough to take in part of the neighbours' states, so its weight in the filled states and at the Fermi level can be too high.", "The remaining notes are on the crystal's structure and ground state.", "r²SCAN puts the magnetic metals Cr, Fe and Co too low in energy beside many of their compounds, so one that has been made can seem unstable, most of all where that element is among its competing phases.", "r²SCAN can give a metal moments that are too large, or that the real one lacks, and can choose the wrong order."], "values": {"filled_shells": {"Sc 3d": {"electrons_per_atom": 1.9, "centre_eV": -2.41, "lower_mark_eV": -5.0, "upper_mark_eV": -0.9}, "Co 3d": {"electrons_per_atom": 7.8, "centre_eV": -2.29, "lower_mark_eV": -4.3, "upper_mark_eV": -0.9}, "Ni 3d": {"electrons_per_atom": 8.8, "centre_eV": -2.28, "lower_mark_eV": -4.1, "upper_mark_eV": -1.0}, "B 2p": {"electrons_per_atom": 2.9, "centre_eV": -4.44, "lower_mark_eV": -6.1, "upper_mark_eV": -1.6}}, "states_at_the_fermi_level_per_eV_per_atom": 0.13, "mean_states_per_eV_per_atom_in_ranges_from_the_fermi_level": {"−1.5 to 0 eV": 1.08, "−0.3 to 0 eV": 0.26, "0 to 0.3 eV": 0.16, "0 to 1.5 eV": 0.58}, "shares_at_the_fermi_level_percent": {"Co 3d": 65, "Ni 3d": 12, "Sc 3d": 8, "B 2p": 6, "the rest": 8}, "states_at_the_fermi_level_per_eV_per_atom_of_its_element": {"Sc 3d": 0.049, "Co 3d": 0.21, "Ni 3d": 0.078, "B 2p": 0.041}}, "structure": {"cell": {"a": 3.866, "c": 3.881}, "sites": [["Sc", "1a", 0, 0, 0], ["Co", "2e", 0, 0.5, 0.5], ["Ni", "1c", 0.5, 0.5, 0], ["B", "1d", 0.5, 0.5, 0.5]], "relaxed_in": "r²SCAN", "starting_structure": "a calculated one from the Alexandria database"}, "ground_state": {"method": "r²SCAN", "program": "our DFT code", "energy_above_hull_meV_per_atom": 86, "magnetic_order": "antiferromagnetic"}, "notes_on_the_results": {"notes": ["Within 1.5 eV of the Fermi level the density of states, per eV and atom and averaged over about 0.1 eV, is highest (2.34) at −1.20 eV. Within 1.5 eV of the Fermi level it is lowest (0.11) at +0.05 eV."]}, "run_times": {"this_property": ["Our DFT code, r²SCAN single point with density of states (5 atoms, 9×9×9 k-mesh, 17×17×17 k-mesh for the density of states, spin-polarised): 26 s on 16 vCPUs (Intel Xeon)."]}}